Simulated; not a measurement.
{"formula": "C9H15N3O", "space_group": "P-1", "property": "spin–orbit splittings at the band edges", "method": {"name": "r²SCAN with spin–orbit coupling", "program": "dft", "known_error": "In our tests on 11 semiconductors with no atom heavier than tellurium, r²SCAN's split-off energies were typically 5% under the measured ones (in Carrier and Wei, arXiv:cond-mat/0403409), while its gaps are usually too narrow, and its spin splittings have had only one test against measurement (Sakano et al., arXiv:1205.3005)."}, "notes": ["The bands, and so the gap, were made self-consistent with spin–orbit coupling, with no atom moved.", "The crystal has an inversion, which with time reversal keeps every level twofold, so no band's spins are split.", "Coordinates of k are in the reciprocal axes of the conventional cell.", "The remaining notes are on the crystal's structure and ground state.", "In a crystal of molecules, the gap in r²SCAN+rVV10 was typically 35 to 45% narrower than by G₀W₀ in our tests."], "structure": {"cell": {"a": 7.549, "b": 7.843, "c": 7.918, "alpha": 95.44, "beta": 99.05, "gamma": 103.02}, "sites": [["C", "2i", 0.008, 0.2557, 0.1144], ["C", "2i", 0.0993, 0.7217, 0.4287], ["C", "2i", 0.1068, 0.4984, 0.7992], ["C", "2i", 0.2162, 0.2482, 0.6775], ["C", "2i", 0.2231, 0.8687, 0.3578], ["C", "2i", 0.2909, 0.5664, 0.9186], ["C", "2i", 0.3199, 0.8724, 0.858], ["C", "2i", 0.3542, 0.3266, 0.568], ["C", "2i", 0.3918, 0.7315, 0.8608], ["H", "2i", 0.0682, 0.771, 0.5516], ["H", "2i", 0.1359, 1.0004, 0.9493], ["H", "2i", 0.1411, 0.114, 0.6204], ["H", "2i", 0.1663, 0.6146, 0.4506], ["H", "2i", 0.1521, 0.9702, 0.3207], ["H", "2i", 0.2685, 0.8166, 0.2437], ["H", "2i", 0.2604, 0.5921, 0.0481], ["H", "2i", 0.2838, 0.2381, 0.8069], ["H", "2i", 0.2837, 0.3359, 0.4388], ["H", "2i", 0.345, 0.9321, 0.4559], ["H", "2i", 0.3714, 0.4684, 0.9243], ["H", "2i", 0.3982, 0.9969, 0.8296], ["H", "2i", 0.4326, 0.4588, 0.6273], ["H", "2i", 0.4525, 0.2455, 0.5551], ["H", "2i", 0.5258, 0.7384, 0.825], ["O", "2i", 0.1423, 0.2151, 0.061], ["N", "2i", 0.0263, 0.4195, 0.1985], ["N", "2i", 0.0772, 0.3497, 0.6893], ["N", "2i", 0.1493, 0.879, 0.898]], "relaxed_in": "r²SCAN+rVV10", "starting_structure": "a measured one from the Crystallography Open Database"}, "values": {"r²SCAN_gap_without_the_coupling_eV": 3.86, "r²SCAN_gap_with_the_coupling_eV": 3.86, "valence_top_at": "near k = (0.32, 0.23, −0.52)", "conduction_bottom_at": "zone-boundary point k = (0, 0, 0.5)", "valence_spin_splitting_meV": 0, "valence_spin_splitting_coefficient_α_eV_Å": 0, "conduction_spin_splitting_meV": 0, "conduction_spin_splitting_coefficient_α_eV_Å": 0}, "ground_state": {"method": "r²SCAN+rVV10", "program": "dft", "energy_above_hull_meV_per_atom": 143, "magnetic_order": "none"}, "notes_on_the_results": {"notes": ["Without the coupling, neither edge is a threefold level that lies clear of the other bands, so no split-off energy is given.", "The remaining notes are on the crystal's structure and ground state.", "Its volume ends 8% smaller than in the measured structure from which it began. The calculation leaves out thermal and zero-point expansion."]}, "run_times": {"this_property": ["r²SCAN single point, 2 runs (56 atoms): 6 s (3×3×3 k-mesh) and 19 s (96 k-points) on 16 vCPUs (AMD EPYC).", "r²SCAN single point with band energies, 3 runs (56 atoms, 3×3×3 k-mesh): from 8 s (bands at 15 k-points) to 20 s (bands at 104 k-points) on 16 vCPUs (AMD EPYC), summing to 41 s.", "r²SCAN+SOC single point with band energies (56 atoms, 3×3×3 k-mesh, with a search for the band edges over many further k-points): 20 s on 16 vCPUs (AMD EPYC).", "Together these used 23 vCPU-minutes."]}}